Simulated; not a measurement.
{"formula": "CrNiSi", "space_group": "Pnma", "property": "dilute substitutional solute", "of": {"solute": "B", "on_the_site_of": "Si"}, "method": {"name": "r²SCAN supercell, relaxed in a fixed cell and corrected for its strain", "program": "dft", "known_error": "In pure non-magnetic metals, plain r²SCAN missed 22 measured heats of solution by 0.13 eV on average and up to 0.5, 32 changes of volume by 0.6 Å³ and up to 3.8, with transition metals' the worst, and 18 bindings with a vacancy by 0.07 eV and up to 0.2, and all three heats at saturation were 0.3 to 0.7 eV too high; no compound was checked; no magnet was checked in this functional."}, "notes": ["One atom of B took the place of one of Si in an antiferromagnetic supercell of 72 atoms that repeats every 9.7 Å, and the atoms were relaxed in the fixed cell. Each of two unlike sites was calculated.", "The remaining notes are on the crystal's structure and ground state.", "r²SCAN can give a metal moments that are too large, or that the real one lacks, and can choose the wrong order.", "r²SCAN's large moments on Cr made several metals' volumes over 5% too large in our tests."], "caution": "Some of these results are doubtful; see the notes after them.", "values": {"replaces": "Si", "heat_of_solution_from_its_element_eV": 0.07, "chemical_potential_of_the_replaced_atom_for_that_heat_from_its_element_eV": -0.9, "heat_of_solution_at_saturation_eV": 0.92, "change_of_volume_Å3_per_solute_atom": -8.5}, "structure": {"cell": {"a": 5.879, "b": 3.684, "c": 6.808}, "sites": [["Cr", "4c", 0.0178, 0.25, 0.1774], ["Ni", "4c", 0.1541, 0.25, 0.5624], ["Si", "4c", 0.2741, 0.25, 0.8769]], "relaxed_in": "r²SCAN", "starting_structure": "a calculated one from the Materials Project"}, "ground_state": {"method": "r²SCAN", "program": "dft", "energy_above_hull_meV_per_atom": 0, "magnetic_order": "antiferromagnetic"}, "notes_on_the_results": {"notes": ["Its heat of solution on Si is 0.07 eV, counted from α-rhombohedral B (space group R-3m). That is for the growth of the host that favours the solute most, with a chemical potential, counted from the element at 0 K, of −0.90 eV for Si, in equilibrium with elemental Cr and solid Cr₆Ni₁₆Si₇ from the Materials Project. The heat would be 0.09 eV on Si. At saturation the heat on Si is 0.92 eV, with chemical potentials, counted from the elements at 0 K, of −0.85 eV for B and −0.90 eV for Si, in equilibrium with elemental Cr, solid CrB from the Materials Project and solid Cr₆Ni₁₆Si₇ from the Materials Project. The higher the heat at saturation, the less dissolves there. The other elements' sites weren't calculated, and may be cheaper.", "With the B on Si, relaxing moves the nearest atoms: 4 Ni by 0.11 Å inwards; 5 Cr by 0.11 Å inwards on average. The B ends 0.05 Å off the site, and as nearest neighbours has 4 Ni at 2.12 to 2.16 Å and 5 Cr at 2.41 to 2.51 Å. By the cell's stress and the host's bulk modulus, each atom of B would shrink the crystal by 8.5 Å³, or 69% of a mean atom's volume. For the fixed cell's strain, 0.03 eV has been taken off its energy there. For a large misfit, larger cells changed the heats by up to 0.2 eV in our three tests, and may change them by more. The B itself has next to no moment. The cell has a net moment of 0.23 μB.", "On Si the B would change the volume by −8.4 Å³, and has 4 Ni at 2.14 to 2.16 Å and 5 Cr at 2.43 to 2.47 Å.", "No site between the atoms was calculated, and B usually prefers one in a metal. Each cell was relaxed again after the B had been pushed 0.3 Å off its place, so that no symmetry could hold it. That gained no more than 0.02 eV. A lower form may still have been missed. Zero-point motion and the entropy of vibrations are left out.", "The remaining notes are on the crystal's structure and ground state.", "In its magnetic order, a distortion shifts atoms by up to 0.02 Å, which is averaged out in the structure that is given."]}, "run_times": {"this_property": ["Choice of a supercell: 2 s on 16 vCPUs (AMD EPYC).", "r²SCAN single point, 5 runs (spin-polarised): from 5.5 min (24 atoms, 525 k-points) to 18 min (72 atoms, 175 k-points) on 16 vCPUs (Intel Xeon), summing to 51 min.", "r²SCAN relaxation in a fixed cell, 6 runs (72 atoms, 3×3×3 k-mesh, spin-polarised): from 5.0 min to 7.9 min (both of those: 6 steps) on 16 vCPUs (Intel Xeon), summing to 37 min.", "Together these used 24 vCPU-hours.", "Its runs, timed or not, include those on the perfect crystal, but not any shared ones behind its elements' energies and its competing phases."]}}